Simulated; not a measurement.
{"formula": "V3MnIr4", "space_group": "Cmmm", "property": "magnetic moments under pressure", "method": {"name": "r²SCAN, from cells of slightly less and more volume with the shape and atoms relaxed, at 0 K", "program": "dft", "known_error": "In our tests of r²SCAN on three strongly magnetic metals, the net moment's fall with pressure was within 12% of the measured one in two of them, but three times too small in YFe₂, and in 29 crystals whose d ln m/d ln V was 1 or more, another meta-GGA found no magnetic order in half, and typically differed by a factor of two in the rest."}, "notes": ["r²SCAN can give V, Cr or Mn moments that are too large, or that the real metal lacks, and may then make it far too soft. In one test, on ten metals in which a third or more of the atoms were of those elements and had at least 1 μB, three bulk moduli were 24 to 43% below the measured ones, and the rest within 18%.", "The values leave out spin–orbit coupling.", "The remaining notes are on the crystal's structure and ground state.", "r²SCAN can give a metal moments that are too large, or that the real one lacks, and can choose the wrong order."], "structure": {"cell": {"a": 7.156, "b": 7.81, "c": 3.932}, "sites": [["V", "2a", 0, 0, 0], ["V", "4j", 0, 0.2725, 0.5], ["Mn", "2b", 0.5, 0, 0], ["Ir", "4e", 0.25, 0.25, 0], ["Ir", "4h", 0.2305, 0, 0.5]], "relaxed_in": "r²SCAN", "starting_structure": "a calculated one, made by putting other elements into a structure from the Materials Project or the Crystallography Open Database and relaxing it with the learned potential PET-OMat"}, "values": {"log_moment_slope_with_log_volume": 2.09, "hydrostatic_bulk_modulus_GPa": 254}, "ground_state": {"method": "r²SCAN", "program": "dft", "energy_above_hull_meV_per_atom": 29, "magnetic_order": "ferrimagnetic"}, "notes_on_the_results": {"notes": ["With 2% less and more volume (steps of 0.02 in ln V), and the shape and atoms relaxed, in the same magnetic order, the pressure changes by +5.33 and −4.83 GPa, which is a bulk modulus of 254 GPa. Each 1% of volume changes a by 0.26%, b by 0.36% and c by 0.38%.", "The integral of the spin density's size, which is 0.88 μB per atom, changes by −4.14% when squeezed and by +4.23% when stretched, so d ln m/d ln V is 2.09. The net moment changes by +0.018 and −0.025 μB per formula unit."]}, "run_times": {"this_property": ["r²SCAN relaxation in a fixed cell, 6 runs (8 atoms, 784 k-points, spin-polarised): from 21 s (1 step) to 38 s (4 steps) on 16 vCPUs (AMD EPYC), summing to 3.1 min."]}}